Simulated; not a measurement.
{"formula": "Sb2Te3", "space_group": "R-3m", "property": "a dopant's or impurity's charge states, levels and formation energy", "of": {"defect": "Al on Sb's site"}, "series": ["Guests on Sb's site in Sb2Te3 (R-3m)", "Al on Sb's site in different crystals"], "results": {"r²SCAN+rVV10": {"method": {"name": "r²SCAN+rVV10 supercell at one k-point, searched from several starting structures in PBEsol, corrected for its size, and set against HSE06's band edges, with the energies of the states that are stable or nearly so from a larger supercell of 95 atoms at four k-points", "program": "VASP 6.6.1 for the supercells and the alignment of the band edges, and our DFT code for the host's permittivities, gap in HSE06 and competing phases, with our own scripts for the search, the relaxations and the size correction", "known_error": "As it's run here, against 16 measured levels of s and p elements on a site (12 in Si or Ge), this method was 0.09 eV off on average, or 7% of the gap (34% at worst), where guessing mid-gap is 31% off. That passed our mark. It gave no value for 2 more. For impurities of all sorts it missed our pass mark in Ge, since it lacked over a fifth of the levels and it often mistook the change from one guest to another: 29 levels were 24% of the gap off on average, and mostly too high. The tests of the method as it's run here weren't blind: the calculation, and our rules for which values count, were refined after results on those cases had been seen, though nothing was fitted to them. Formation energies were checked only for 8 interstitial 3d metals in Si, and were 0.43 eV (16%) from measured ones on average, and mostly too low.", "formation_energies": "They are VASP's, all lowered by 0.02 eV, which is our DFT code's difference from it on single points at a charge of 0, each with its own elements. That is because VASP's PAW files here are lighter."}, "values": {"host_band_gap_in_HSE06_eV": 0.43, "stable_charges": [0], "further_charges_may_be_stable": true, "transition_levels": [], "formation_energy_with_fermi_level_at_valence_band_top_eV": {"0": 0.35}, "formation_energy_with_fermi_level_in_mid_gap_eV": 0.35, "growth_for_these_energies": {"favours_the_defect": "most", "chemical_potentials_from_elements_at_0_K_eV": {"Al": -1.04, "Sb": -0.05}, "in_equilibrium_with": ["solid Al₂Te₃ from the Materials Project"]}}, "bader_charges": {"method": "Bader's partition of r²SCAN+rVV10's density in our DFT code, on VASP's structures and spins, in units of e. They are usually much smaller than formal charges.", "by_the_cell's_charge": {"0": {"guest": 1.84, "atom_that_it_replaces": 0.59, "nearest_neighbours": [{"element": "Te", "count": 6, "mean_charge": -0.63, "in_the_perfect_crystal": -0.42}]}}}, "second_code": {"method": "Our DFT code repeated the stable states in r²SCAN+rVV10 as single points on VASP's structures and spins, with its own PAW files and its own energies of the elements. It then searched each for a lower electronic state, with the spin free and the atoms held. The structures, the band edges, any change in a larger supercell and any hydrogen-like estimate are taken from the first calculation, so those aren't checked.", "formation_energy_from_the_elements_in_mid_gap": {"VASP_eV": -0.62, "dft_eV": -0.64, "difference_as_percent": -2.7}, "search_by_charge": {"0": "It found no state more than 0.05 eV lower."}}}, "HSE06": {"method": {"name": "HSE06 supercell at one k-point, with the atoms relaxed from where r²SCAN+rVV10 left them after a search in PBEsol, and corrected for its size, with r²SCAN+rVV10's changes of energy in a larger supercell of 95 atoms at four k-points", "program": "Our DFT code, after the semilocal runs in VASP 6.6.1, with our own scripts for the search, the relaxations and the size correction", "known_error": "As it's run here, against 18 measured levels of s and p elements on a site (13 in Si or Ge), this method was 0.08 eV off on average, or 9% of the gap (36% at worst), and mostly too high, where guessing mid-gap is 32% off. That passed our mark. For impurities of all sorts it missed our pass mark in Ge, since it lacked over a fifth of the levels and it often mistook the change from one guest to another: 30 levels were 24% of the gap off on average, and mostly too high. The tests of the method as it's run here weren't blind: the calculation, and our rules for which values count, were refined after results on those cases had been seen, though nothing was fitted to them."}, "values": {"host_band_gap_eV": 0.47, "stable_charges": [0], "further_charges_may_be_stable": true, "transition_levels": []}}, "DD-RSH-CAM": {"method": {"name": "DD-RSH-CAM supercell at one k-point, with the atoms relaxed from where r²SCAN+rVV10 left them after a search in PBEsol, and corrected for its size, with r²SCAN+rVV10's changes of energy in a larger supercell of 95 atoms at four k-points", "program": "Our DFT code, after the semilocal runs in VASP 6.6.1, with our own scripts for the search, the relaxations and the size correction", "known_error": "As it's run here, against 16 measured levels of s and p elements on a site (13 in Si or Ge), this method was 0.10 eV off on average, or 10% of the gap (42% at worst), and mostly too high, where guessing mid-gap is 31% off. That passed our mark. It gave no value for 2 more. For impurities of all sorts it missed our pass mark in Ge, since it lacked over a fifth of the levels and it often mistook the change from one guest to another: 30 levels were 23% of the gap off on average, and mostly too high. The tests of the method as it's run here weren't blind: the calculation, and our rules for which values count, were refined after results on those cases had been seen, though nothing was fitted to them."}, "values": {"host_band_gap_eV": 0.28, "stable_charges": [0], "further_charges_may_be_stable": true, "transition_levels": []}}}, "agreement": "The functionals r²SCAN+rVV10, HSE06 and DD-RSH-CAM agree that this defect stays neutral, with no donor or acceptor level. Further charges may be stable in each. These results aren't independent: the hybrids start from r²SCAN+rVV10's structures and spins, or from each other's, and try no other charge, and r²SCAN+rVV10 takes HSE06's band edges.", "formation_energy_from_the_elements_in_mid_gap": {"about": "The guest comes from its element at 0 K, and any atom that it replaces returns to its own, so no compound limits their chemical potentials. The Fermi level is in the middle of HSE06's gap, and each method has its own lowest charge there. The elements have r²SCAN's structures and magnetic orders in each method, but for weak moments and moves worth under 0.05 eV, and any change that r²SCAN found in a larger supercell is added in each. Unless it's noted otherwise, the r²SCAN and rev-vdW-DF2 values are VASP's, shifted by our DFT code's difference from it on single points in r²SCAN. The HSE06 value comes from the same code and supercells as its levels, with no dispersion forces. The rev-vdW-DF2 value comes from single points in VASP on r²SCAN's structures and spins, at each charge within 0.5 eV of the lowest in r²SCAN. HSE06's and rev-vdW-DF2's formation energies haven't been checked against measurements.", "r²SCAN+rVV10": {"program": "VASP, shifted towards our DFT code", "charge": 0, "energy_eV": -0.64}, "HSE06": {"program": "our DFT code", "charge": 0, "energy_eV": -0.78, "by_charge_with_fermi_level_at_valence_band_top_eV": {"0": -0.78}}, "rev-vdW-DF2": {"program": "VASP, shifted towards our DFT code", "charge": 0, "energy_eV": -0.57}, "agreement": {"on_the_sign": "they agree", "spread_eV": 0.21, "spread_as_percent_of_the_mean_size": 32}}, "explaining_quantities": {"about": "These are for the first supercell, and the charges that came out stable, except those whose energy is only an estimate. Each functional relaxes from the last one's structure, and stops once it's predicted to gain under 8 meV more (16 in r²SCAN, after its first step), so distances may be a few hundredths of an Å off its own minimum, or still the last one's. One k-point can split bonds that should be equal, by as much as 6% for a soft centre in a narrow gap, and so a splitting of that size doesn't show a real distortion. A guest's move off its site may be false too. Orbitals are Kohn–Sham ones at the supercell's one k-point, which misses the band edges, and count from that functional's own valence-band top with no correction for the cell's charge, so they aren't transition levels. The nearest atoms needn't all be bonded.", "host_band_edges_on_r²SCAN+rVV10's_structure_with_the_mean_potentials_aligned": {"r²SCAN+rVV10": {"valence_band_top_eV": 0.0, "conduction_band_bottom_eV": 0.26}, "HSE06": {"valence_band_top_eV": -0.16, "conduction_band_bottom_eV": 0.27}}, "host_static_permittivity_in_r²SCAN_principal_values": [32.1, 232.4, 232.4], "r²SCAN+rVV10": {"moments_and_shares": "within VASP's atomic spheres", "nearest_atoms_of_the_replaced_atom_Å": {"Te": [2.98, 3.01, 3.02, 3.16, 3.17, 3.17]}, "by_charge": {"0": {"nearest_atoms_Å": {"Te": [2.8, 2.81, 2.83, 2.91, 2.92, 2.92]}, "guest_off_its_site_Å": 0.19, "largest_move_of_a_host_atom_Å": 0.34, "the_cell's_moment_μB": 0, "highest_filled_orbital": {"eV": -0.33, "percent_on_the_guest": 0}, "lowest_empty_orbital": {"eV": 0.33, "percent_on_the_guest": 4}}}}, "HSE06": {"moments_and_shares": "Hirshfeld's and Voronoi's, in our DFT code", "nearest_atoms_of_the_replaced_atom_Å": {"Te": [2.97, 3.0, 3.0, 3.15, 3.16, 3.16]}, "by_charge": {"0": {"nearest_atoms_Å": {"Te": [2.79, 2.79, 2.82, 2.88, 2.9, 2.9]}, "guest_off_its_site_Å": 0.2, "largest_move_of_a_host_atom_Å": 0.35, "the_cell's_moment_μB": 0, "highest_filled_orbital": {"eV": -0.33, "percent_on_the_guest": 1}, "lowest_empty_orbital": {"eV": 0.6, "percent_on_the_guest": 3}}}}, "DD-RSH-CAM": {"moments_and_shares": "Hirshfeld's and Voronoi's, in our DFT code", "nearest_atoms_of_the_replaced_atom_Å": {"Te": [2.98, 3.01, 3.01, 3.16, 3.17, 3.17]}, "by_charge": {"0": {"nearest_atoms_Å": {"Te": [2.79, 2.8, 2.82, 2.9, 2.91, 2.91]}, "guest_off_its_site_Å": 0.2, "largest_move_of_a_host_atom_Å": 0.36, "the_cell's_moment_μB": 0, "highest_filled_orbital": {"eV": -0.35, "percent_on_the_guest": 1}, "lowest_empty_orbital": {"eV": 0.41, "percent_on_the_guest": 4}}}}}, "structure": {"host": {"relaxed_in": "r²SCAN+rVV10", "relaxed_by": "our DFT code", "cell": {"a": 4.286, "c": 30.922}, "sites": [["Sb", "6c", 0, 0, 0.3973], ["Te", "3a", 0, 0, 0], ["Te", "6c", 0, 0, 0.2145]], "starting_structure": "a measured one from the Crystallography Open Database"}, "defect_in_r²SCAN+rVV10": {"supercell_vectors_Å": [[10.716, -3.712, 0.0], [-4.286, 2.475, -10.307], [0.0, 14.849, 0.0]], "the_16_nearest_atoms_from_the_guest_by_charge_Å": {"0": [["Te", 1.94, -1.1, 1.69], ["Te", -0.02, 2.25, 1.69], ["Te", -1.97, -1.12, 1.69], ["Te", 0.02, -2.32, -1.75], ["Te", -2.02, 1.2, -1.73], ["Te", 2.03, 1.21, -1.71], ["Sb", -2.09, -3.67, 0.15], ["Sb", -4.24, 0.04, 0.16], ["Sb", 4.24, 0.03, 0.2], ["Sb", 2.15, -3.69, 0.15], ["Sb", -2.13, 3.71, 0.19], ["Sb", 2.13, 3.71, 0.21], ["Sb", 2.17, -1.2, -3.78], ["Sb", -2.12, -1.2, -3.82], ["Sb", 0.02, 2.52, -3.79], ["Te", -4.28, -2.43, -1.8]]}}}, "notes": {"on all the methods": ["Charges from 0 to −2 were calculated, in a supercell of 50 atoms whose images lie 11.3 Å apart. There, at one mean-value k-point, away from Γ, VASP relaxed 19 defect structures with PBEsol, and then, with r²SCAN+rVV10, the best at each charge that the defect held. A relaxation stops, often at its first step in the second functional, once it is predicted to gain under 4 meV more in the first or 8 meV in the second (16 after its first step), and that gain is counted. One that runs out of steps may have up to 50 meV left. The size correction (after Kumagai and Oba) uses a static permittivity of 32 to over 200 by axis. Across a direct gap of only 0.29 eV that permittivity may be too large, and so the correction too small. It may also be unconverged. Of the structures in PBEsol, 4 began from random distortions, at a charge of 0. Where PBEsol left other forms near the best there, the lowest few were relaxed in r²SCAN+rVV10 too. That stage found no clearly lower state that is counted.", "No run was made at a positive charge, since the search stops where PBEsol shows no level of the defect's own for more holes, so such a state isn't ruled out.", "Only the nearest neighbours are listed, so longer bonds may be left out.", "Every value leaves out spin–orbit coupling, which in r²SCAN+rVV10 narrows the host's gap by 0.16 eV (59%).", "The host was relaxed with its symmetry kept. On a coarser k-mesh that both codes took, VASP's gap with the supercell's PAW files differs from our DFT code's in HSE06 by −0.080 eV (−18.4%), and in DD-RSH-CAM by −0.078 eV (−27.9%). The conduction-band bottom is set by our DFT code's gap, so depths below it from VASP's cells would change by as much against VASP's own.", "DD-RSH-CAM's share of exact exchange comes from the electronic permittivity in r²SCAN, and wasn't made self-consistent. Fitted to the screening in the random-phase approximation on r²SCAN's bands, its inverse range is 1.18 Å⁻¹.", "Spin–orbit coupling closes the host's gap in r²SCAN, or nearly does, and may invert its bands, so that gap's change may understate how far the edges move.", "The search can still miss a lower structure. In 91 settled defects of a random sample, twelve further random starting structures at each charge that they held lowered the least energy at some Fermi level by over 0.1 eV in 11, in r²SCAN's first supercell. The median of those falls was 0.4 eV (17% of the gap), and the largest 1.9 eV. Counting unstable charges too, 27 of 424 states fell by over 0.1 eV. This record's values include no such further random structures.", "To scale any error here, 0.1 eV is 23% of this crystal's gap in HSE06. The tests and other runs of ours that the methods' notes cite mostly used earlier builds of the programs."], "on r²SCAN+rVV10": ["Aligned by the mean electrostatic potential, HSE06's valence-band top lies 0.16 eV below r²SCAN+rVV10's, and its conduction-band bottom 0.02 eV above r²SCAN+rVV10's, whose gap is 0.26 eV with the supercell's settings. Unless it is said below, a deep level stays put while those edges move, so its depth changes by that edge's shift.", "With r²SCAN+rVV10, VASP also relaxed the states that are stable or nearly so in a larger supercell, of 95 atoms whose images lie 14.9 Å apart, and corrected them likewise. That changed their energies by +0.03 eV at 0. In that cell they and the perfect crystal were last relaxed with four k-points in place of one, which by itself changed their energies by up to 0.11 eV. The results include those changes, while the structures are the first cell's. Any other charge takes the change of the nearest one that was repeated. Counting from the valence-band top, the first cell alone gave no level in the gap.", "The defect is neutral at every Fermi level, with no level in the gap.", "At a charge of 0, it has 6 Te at 2.80 to 2.92 Å, where Sb had 6 Te at 3.00 to 3.17 Å.", "The chemical potentials rest on energies at 0 K in r²SCAN+rVV10, by our DFT code, of the elements, the host and any competing phases, each relaxed within its symmetry and searched for lower magnetic states in small cells. Those phases were picked from lists of known and predicted crystals by earlier calculations and learned potentials' estimates, so one may have been missed. Unmeasured cells that seem to be only the host with a little of the guest weren't counted.", "The formation energy depends only on the difference between the two chemical potentials, and other pairs may give the same."], "on HSE06": ["Our DFT code then relaxed the perfect cell and one of the defect's structures in HSE06, on the same lattice but without dispersion forces. The perfect cell's atoms moved by up to 0.03 Å, which gained 0.04 eV, and the defect's structures were given the same moves beforehand. The valence-band top and the gap of 0.47 eV are HSE06's by our DFT code for the crystal's own cell, whose atoms were relaxed likewise, but on a k-mesh and with its symmetry kept. That widened the gap by 0.04 eV.", "At each structure's end our DFT code searched for a lower electronic state, with the net spin free. The atoms were held in that search, so it can miss a state that is lower only once they have moved. For the states that count it found none more than 0.03 eV lower.", "With r²SCAN+rVV10, VASP also relaxed the states that are stable or nearly so in a larger supercell, of 95 atoms whose images lie 14.9 Å apart, and corrected them likewise. That changed their energies by +0.03 eV at 0. In that cell they and the perfect crystal were last relaxed with four k-points in place of one, which by itself changed their energies by up to 0.11 eV. HSE06 wasn't run in that cell, and its energies at those charges are given the same changes. Any other charge takes the change of the nearest one that was repeated.", "The defect is neutral at every Fermi level, with no level found in the gap. No positive state was found to be stable in the gap. No negative state was found to be stable in the gap.", "Counting from the valence-band top, the study from r²SCAN+rVV10's energies, in HSE06's gap of 0.43 eV on r²SCAN's structure, has no level in the gap.", "At a charge of 0, it has 6 Te at 2.79 to 2.90 Å, where Sb had 6 Te at 2.99 to 3.16 Å.", "The defect's own relaxation in HSE06 gained 0.02 eV at 0."], "on DD-RSH-CAM": ["Our DFT code then relaxed the perfect cell and one of the defect's structures in DD-RSH-CAM, on the same lattice but without dispersion forces. The perfect cell's atoms moved by up to 0.01 Å, which gained 0.00 eV, and the defect's structures were given the same moves beforehand. The valence-band top and the gap of 0.28 eV are DD-RSH-CAM's by our DFT code for the crystal's own cell, whose atoms were relaxed likewise, but on a k-mesh and with its symmetry kept. That hardly changed the gap. DD-RSH-CAM's share of exact exchange falls from 100% at short range to 3% at long range, which is the inverse of the crystal's electronic permittivity, and is half way between at 0.4 Å.", "At each structure's end our DFT code searched for a lower electronic state, with the net spin free. The atoms were held in that search, so it can miss a state that is lower only once they have moved. For the states that count it found none more than 0.03 eV lower.", "With r²SCAN+rVV10, VASP also relaxed the states that are stable or nearly so in a larger supercell, of 95 atoms whose images lie 14.9 Å apart, and corrected them likewise. That changed their energies by +0.03 eV at 0. In that cell they and the perfect crystal were last relaxed with four k-points in place of one, which by itself changed their energies by up to 0.11 eV. DD-RSH-CAM wasn't run in that cell, and its energies at those charges are given the same changes. Any other charge takes the change of the nearest one that was repeated.", "The defect is neutral at every Fermi level, with no level found in the gap. No positive state was found to be stable in the gap. No negative state was found to be stable in the gap.", "Counting from the valence-band top, the study from r²SCAN+rVV10's energies, in HSE06's gap of 0.4 eV, has no level in the gap.", "At a charge of 0, it has 6 Te at 2.79 to 2.91 Å, where Sb had 6 Te at 2.99 to 3.17 Å.", "The defect's own relaxation in DD-RSH-CAM gained 0.01 eV at 0."]}, "run_times": ["HSE06 single point, with a search for lower states, in our DFT code (50 atoms): 730 s on 8 vCPUs (Intel Xeon).", "HSE06 relaxation, with a search for lower states, in our DFT code, 2 runs (50 atoms): 315 to 339 s each on 8 vCPUs (AMD EPYC, Intel Xeon).", "HSE06 band edges of the host in our DFT code (5 atoms): 8 s on 16 vCPUs (AMD EPYC).", "HSE06 relaxation of the host's own cell in our DFT code (5 atoms): 22 s on 8 vCPUs (Intel Xeon).", "HSE06 band edges of the host in our DFT code (5 atoms): 18 s on 8 vCPUs (Intel Xeon).", "DD-RSH-CAM single point, with a search for lower states, in our DFT code (50 atoms): 421 s on 8 vCPUs (AMD EPYC).", "DD-RSH-CAM relaxation, with a search for lower states, in our DFT code, 2 runs (50 atoms): 492 to 544 s each on 8 vCPUs (Intel Xeon).", "DD-RSH-CAM band edges of the host in our DFT code (5 atoms): 7 s on 16 vCPUs (AMD EPYC).", "DD-RSH-CAM relaxation of the host's own cell in our DFT code (5 atoms): 43 s on 8 vCPUs (Intel Xeon).", "DD-RSH-CAM band edges of the host in our DFT code (5 atoms): 16 s on 8 vCPUs (AMD EPYC).", "HSE06 single point of a reference in our DFT code, 2 runs (1 to 2 atoms): 11 to 18 s each on 8 vCPUs (AMD EPYC).", "r²SCAN+rVV10 single point, with a search for lower states, in our DFT code, 2 runs (50 atoms): 56 to 127 s each on 8 vCPUs (Intel Xeon).", "r²SCAN+rVV10 single point of a reference in our DFT code, 2 runs (1 to 2 atoms): 4 to 5 s each on 8 vCPUs (AMD EPYC, Intel Xeon)."]}